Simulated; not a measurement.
{"formula": "Y3Pd3Ga2", "space_group": "Cmcm", "property": "Bader charges", "method": {"name": "r²SCAN, with Bader's analysis of the density", "program": "our DFT code", "known_error": "In our tests on over 100 crystals, our DFT code's and VASP's mean charges of an element differed by 0.01 e in the median, and by about 0.3 e at most, in perchlorates, where our DFT code's match a calculation with all the electrons."}, "notes": ["Sites are numbered by element in the order of the structure's list, and are given only where an element's atoms differ by 0.05 e or more.", "A Bader charge is not an oxidation state: in a salt it's usually smaller, and in an alloy it also counts how the atoms share the space.", "Our own script averages the atoms' charges, and gives any maximum of the density on a bond between two like atoms of a non-metal or metalloid to those atoms.", "Electrons between the atoms, as in an electride, count as an atom's unless the density has a maximum there."], "structure": {"cell": {"a": 4.374, "b": 10.459, "c": 14.379}, "sites": [["Y", "4c", 0, 0.1324, 0.25], ["Y", "8f", 0, 0.4183, 0.105], ["Pd", "4c", 0, 0.8458, 0.25], ["Pd", "8f", 0, 0.12, 0.0428], ["Ga", "8f", 0, 0.2866, 0.5984]], "relaxed_in": "r²SCAN", "starting_structure": "a calculated one from the Alexandria database"}, "values": {"mean_charges_e": {"Y": 1.66, "Pd": -1.45, "Ga": -0.32}, "charges_of_unlike_sites_e": {"Y1": 1.62, "Y2": 1.67, "Pd1": -1.8, "Pd2": -1.27}, "mean_basin_volumes_Å3": {"Y": 16.5, "Pd": 25.8, "Ga": 18.8}}, "ground_state": {"method": "r²SCAN", "program": "our DFT code", "energy_above_hull_meV_per_atom": 57, "magnetic_order": "none"}, "run_times": {"this_property": ["Our DFT code, r²SCAN single point with Bader charges (16 atoms, 288 k-points): 15 s on 16 vCPUs (AMD EPYC)."]}}